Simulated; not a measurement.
{"formula": "GeTeBr", "space_group": "C2/m", "property": "orbital make-up of the electronic states", "method": {"name": "r²SCAN+rVV10, with Löwdin's projections of the states", "program": "our DFT code", "known_error": "In our tests on 61 crystals, our DFT code and VASP agreed within 0.05 eV on a centre and 1 point on a share nine times in ten, but another choice of orbitals often changes a share by 10 to 60% of itself, and typically moves a centre by 0.1 eV, or by 0.3 for an early metal's d and 0.7 for a metal's p."}, "notes": ["Our DFT code projects the states on free atoms' orbitals, made orthogonal by Löwdin's method, and our own script averages over energy, so counts and shares are approximate.", "A shell's centre is the mean energy of the middle 80% of its filled states, over all its element's atoms, and its marks are the means around their 10% and 90% points. Its count includes its share of the bonds, so a formally empty shell has one too.", "Energies are from the valence-band top, and states are counted down to −17 eV. A shell may have gaps between its marks, so its centre is a mean and needn't be a level. Weight in a distant band can pull a mark far out, and the centre too.", "The shares of the highest filled and the lowest empty state are means over any states that are degenerate with them. Those within 0.3 eV can differ, since a flatter band nearby can outweigh that state.", "The rest of the states lies in shells that aren't named, such as most elements' outer s, or in no orbital, as between the atoms.", "These states are calculated without spin–orbit coupling, which would split Br 4p and Te 5p."], "caution": "The crystal's structure or ground state is in some doubt; see the notes after the results.", "values": {"filled_shells": {"Ge 4s": {"electrons_per_atom": 1.7, "centre_eV": -7.51, "lower_mark_eV": -12.1, "upper_mark_eV": -1.5}, "Ge 4p": {"electrons_per_atom": 2.2, "centre_eV": null, "lower_mark_eV": null, "upper_mark_eV": -1.3}, "Te 5s": {"electrons_per_atom": 1.8, "centre_eV": -11.38, "lower_mark_eV": -13.1, "upper_mark_eV": -6.5}, "Te 5p": {"electrons_per_atom": 3.9, "centre_eV": -3.03, "lower_mark_eV": -6.4, "upper_mark_eV": -0.8}, "Br 4p": {"electrons_per_atom": 5.3, "centre_eV": -2.86, "lower_mark_eV": -5.1, "upper_mark_eV": -1.6}}, "shares_within_0.3_eV_of_the_valence_band_top_percent": {"Te 5p": 58, "Ge 4s": 18, "Ge 4p": 14, "Br 4p": 7, "the rest": 2}, "shares_within_0.3_eV_of_the_conduction_band_bottom_percent": {"Te 5p": 57, "Ge 4p": 28, "Ge 4s": 5, "Br 4p": 2, "Te 5s": 2, "the rest": 5}, "shares_of_the_highest_filled_state_percent": {"Te 5p": 60, "Ge 4s": 19, "Ge 4p": 13, "Br 4p": 6, "the rest": 2}, "shares_of_the_lowest_empty_state_percent": {"Te 5p": 67, "Ge 4p": 21, "Ge 4s": 7, "the rest": 5}}, "structure": {"cell": {"a": 13.073, "b": 4.028, "c": 7.874, "beta": 114.5}, "sites": [["Ge", "4i", 0.1628, 0, 0.4221], ["Te", "4i", 0.4995, 0, 0.324], ["Br", "4i", 0.1691, 0, 0.1221]], "relaxed_in": "r²SCAN+rVV10", "starting_structure": "a calculated one from the Alexandria database"}, "ground_state": {"method": "r²SCAN+rVV10", "program": "our DFT code", "energy_above_hull_meV_per_atom": 37, "magnetic_order": "none"}, "notes_on_the_results": {"notes": ["Part of Ge 4p lies far down, among the s bands, which pull its lower mark down to −11.9 eV, and can pull its centre too, which comes out at −4.20 eV, so neither is given as a value.", "The remaining notes are on the crystal's structure and ground state.", "The crystal's relaxation began in space group P-1 with 6 atoms in the primitive cell, and ended within 0.03 Å of the higher symmetry of space group C2/m.", "At its size, the gap in r²SCAN+rVV10 is typically 20 to 40% too narrow, by our tests, and can be under half the real one."]}, "run_times": {"this_property": ["Our DFT code, r²SCAN+rVV10 single point with density of states (6 atoms, 160 k-points, 1,200-point k-mesh for the density of states): 55 s on 16 vCPUs (Intel Xeon)."]}}